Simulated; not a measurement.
{"molecule": "PdCl2(cod)", "what": "How dichloro(1,5-cyclooctadiene)palladium ionises, takes up an electron and breaks into ions, in the gas", "formula": "C8H12Cl2Pd", "ligands": {"cod": "1,5-cyclooctadiene"}, "about": "Each species is calculated as one molecule in vacuum, in its lowest form found. Molecules are chosen to fill series, and some have never been made.", "series": ["The ions of MCl2(cod), in the gas", "The ions of PdCl2L (L neutral), in the gas", "Ions by the loss of Cl from MCl2(cod), in the gas", "Ions by the loss of Cl from PdCl2L (L neutral), in the gas", "Ions by the loss of cod from MCl2(cod), in the gas", "Ions by the loss of L from PdCl2L (L neutral), in the gas"], "method": {"program": "PySCF 2.15.1, with density fitting. Our own code converges most of its orbitals, by direct minimisation, moves the atoms, and does some of its sums in a faster order.", "structures": "Relaxed in ωB97X-D3(BJ) and def2-TZVP (def2-SVP on C and H past 12 atoms), with core potentials beyond Kr, and with diffuse s and p functions for an anion. Differences of its forces gave the harmonic vibrations. Hirshfeld's charges and spins rest on spherical, spin-restricted Hartree–Fock atoms in their ground configurations, with fractional fillings.", "search": "A neutral's shapes, conformers and spins were searched with the learned potential OrbMol-v2, and then with DFT. Each ion was relaxed in its likely spins, first in def2-SVP, from the neutral's structure, from forms that the potential proposed and, with up to 8 atoms, from stretched and bent ones. It's the lowest form that any start reached, even if its bonds changed. Other isomers weren't searched for, and may lie lower. For PdCl2(cod)⁻, a low form with other bonds that the search had passed over was then tried in ωB97M-V. Whatever its spin, such a further form is given only if, with the shared terms, it's over 0.05 eV below the first in ωB97M-V, and below it in another functional too.", "energies": "Differences of single points on those structures, with all electrons and scalar relativity (X2C), in x2c-TZVPPall with diffuse s, p and d functions (on H, x2c-TZVPall with a diffuse s). Each electronic state is the lowest found in ωB97X-D3(BJ), and the other methods start from it. Open shells are unrestricted, and so is a singlet where that was found to lower it. The main method is ωB97M-V, whose VV10 term is added after convergence, and B2GP-PLYP is a double hybrid. Each species has the spin that is lowest in ωB97M-V, unless all three other functionals put another lower. PBE0, and r²SCAN more so, tend to spread a hole or an extra electron too widely, which makes such ions too stable. An anion counts only if it holds its electron, in ωB97M-V and at its own structure, since the energy of one that doesn't depends on the basis.", "shared_terms": "Every method's value includes the same spin–orbit shift, from two-component X2C with Boettger's screening, in a split-valence basis, with 30% exact and 70% non-collinear Slater exchange, whose spin part is scaled where a transition metal's spin would otherwise change. In tests that scaling itself lowered a state by up to 0.14 eV (2% of an ionisation energy), and which states had it isn't recorded. The shift can also miss much of a degenerate level's lowering, which matters most in small radicals of heavy metals. Adiabatic values and thresholds are for 0 K, with the same unscaled zero-point energies. Vertical ones have none. An affinity is positive where the anion lies below the neutral.", "neutrals_whose_search_was_refined_in_PBE0-D3(BJ)_in_dft": ["PdCl2(cod)", "PdCl(cod)", "PdCl2", "cod"]}, "checks_against_measurements": ["On 24 measured vertical ionisation energies of transition metals' compounds (d⁰ and d¹⁰ halides and oxides, metallocenes and two carbonyls), ωB97M-V is off by a mean of 0.22 eV (2.3%), which passes the limit of 5% that was set beforehand, as do its trends. It had no case like this one, so this counts as unchecked.", "On 23 measured adiabatic ionisation energies of transition metals' compounds (small oxides, carbonyls, Cp compounds and three monofluorides), ωB97M-V is off by a mean of 0.22 eV (2.9%), which passes the limit of 5% that was set beforehand, as do its trends. It had no case like this one, so this counts as unchecked.", "On 36 measured adiabatic electron affinities of transition metals' compounds (mostly oxides and carbonyls, with only two halides), ωB97M-V is off by a mean of 0.20 eV (9.8%), which passes the limit of 12% that was set beforehand, as do its trends. It had no case like this one, so this counts as unchecked.", "On 14 measured vertical detachment energies (two thirds of them of metal halides' closed-shell anions), ωB97M-V is off by a mean of 0.13 eV (2.7%), but that is too few to judge. It gave no value for 1 more. Its mean signed error is -2.0%, and its largest is 0.22 eV. Its differences between related molecules are 17% off, and 5 of the 5 that are clearly not zero have the right sign. The other methods' mean errors are PBE0-D3(BJ) 11.1% on 14, r²SCAN-D4 15.0% on 14, B2GP-PLYP-D3(BJ) 5.4% on 14, CCSD(T) 1.2% on 14.", "On 16 measured thresholds of dissociative ionisation (of halomethanes, three hydrides and three carbonyls), ωB97M-V is off by a mean of 0.25 eV (2.1%), which passes the limit of 3% that was set beforehand, as do its trends. It had no case like this one, so this counts as unchecked.", "Vertical affinities and the other thresholds have no check of their own."], "check_of_the_search": "120 of these molecules, of up to 25 atoms, were drawn at random and calculated again from other starts, with twice the search. Of 63 main-group ones, 59 kept their ionisation energies and adiabatic affinity within 0.05 eV (about 0.5% of an ionisation energy), and in 1 a value changed by over 0.2 eV or only one search found the ion. Of 57 with a transition metal, 54 kept their ionisation energies and adiabatic affinity within 0.05 eV (about 0.5% of an ionisation energy), and in none a value changed by over 0.2 eV or only one search found the ion.", "check_in_a_second_code": "Psi4 1.11 repeated ωB97M-V's single points for 56 small molecules drawn at random, from its own first guess and with no search for the electronic state. Of 99 adiabatic ionisation energies and affinities, 88 agree within 0.02 eV (about 0.2% of an ionisation energy, or 1% of an affinity), and 9 differ by over 0.1 eV. In 8 of those Psi4's total energies are the higher, as they would be if it stopped in a higher state. The median difference is 0.3 meV. ", "doubts": ["Some of these results are doubtful; see the notes after them."], "ionisation": {"vertical_ionisation_energy": {"eV": {"ωB97M-V": 9.1, "PBE0-D3(BJ)": 8.79, "r²SCAN-D4": 8.59, "B2GP-PLYP-D3(BJ)": 9.08}, "agreement": "They agree on its sign, and span 0.51 eV (6% of ωB97M-V's).", "of_which_eV": {"spin–orbit": -0.04}}, "adiabatic_ionisation_energy": {"eV": {"ωB97M-V": 8.59, "PBE0-D3(BJ)": 8.38, "r²SCAN-D4": 8.36, "B2GP-PLYP-D3(BJ)": 8.56}, "agreement": "They agree on its sign, and span 0.23 eV (3% of ωB97M-V's).", "of_which_eV": {"zero-point": -0.01, "spin–orbit": 0.0}}, "the_ion's_relaxation_from_the_neutral's_structure_in_ωB97M-V_eV": -0.55, "the_orbital_that_is_emptied_in_ωB97M-V": {"percent_on": {"Cl 3p": 80, "Pd 4d": 13, "C 2p": 5}, "rms_radius_Å": 1.8, "without_that_electron_it_is_a": "doublet"}}, "attachment": {"vertical_electron_affinity": {"eV": {"ωB97M-V": 1.27, "PBE0-D3(BJ)": 1.21, "r²SCAN-D4": 1.16, "B2GP-PLYP-D3(BJ)": 1.2}, "agreement": "They agree on its sign, and span 0.11 eV (9% of ωB97M-V's).", "of_which_eV": {"spin–orbit": 0.0}}, "adiabatic_electron_affinity": {"the_ion_is": "rearranged", "eV": {"ωB97M-V": 2.13, "PBE0-D3(BJ)": 1.86, "r²SCAN-D4": 1.65, "B2GP-PLYP-D3(BJ)": 1.72}, "agreement": "They agree on its sign, and span 0.48 eV (23% of ωB97M-V's).", "of_which_eV": {"zero-point": 0.1, "spin–orbit": 0.01}}, "anion's_vertical_detachment_energy": {"the_ion_is": "rearranged", "eV": {"ωB97M-V": 3.38, "PBE0-D3(BJ)": 3.19, "r²SCAN-D4": 3.05, "B2GP-PLYP-D3(BJ)": 3.23}, "agreement": "They agree on its sign, and span 0.33 eV (10% of ωB97M-V's).", "of_which_eV": {"spin–orbit": -0.01}}, "the_ion's_relaxation_from_the_neutral's_structure_in_ωB97M-V_eV": -0.75, "the_extra_electron's_orbital_in_the_relaxed_anion_in_ωB97M-V": {"percent_on": {"Pd 4d": 50, "Cl 3p": 27, "C 2p": 13, "beyond the free atoms' filled and partly filled shells": 5}, "rms_radius_Å": 1.9, "without_that_electron_it_is_a": "singlet"}, "notes": ["PdCl2(cod)⁻ has 2 stretched or broken Pd–C bonds (4.99, 5.17 Å).", "A spectrum is unlikely to show the adiabatic value, since that form is so unlike the neutral, and a barrier may lie between them.", "In ωB97M-V a doublet form of PdCl2(cod)⁻ with the neutral's bonds lies 0.15 eV higher at 0 K, and gives an affinity of 1.97 eV."]}, "breaking": {"a_threshold_is": "The least energy that an electron has to bring, for two parts at rest in their lowest forms. An ion can appear later than that, since no barrier or rate of breaking is calculated, and attachment happens only at the molecule's resonances, which aren't calculated either. A negative threshold means that the step gives out energy. To break a bond into neutrals or an ion pair, an electron usually has to excite the molecule first, which can take several eV more than the energy given. Only the breaks that are listed were calculated, and another, such as one within a ligand or the loss of H2 or HX, may need less.", "breaks": [{"parts": [{"species": "PdCl(cod)", "name": "chloro(1,5-cyclooctadiene)palladium", "spins": {"PdCl(cod)": "doublet", "PdCl(cod)⁺": "singlet", "PdCl(cod)⁻": "singlet"}, "in_ωB97M-V_eV": {"adiabatic ionisation energy": 7.16, "adiabatic electron affinity, to PdCl(cod)⁻ (rearranged)": 1.88}, "notes": ["PdCl(cod)⁻ has 2 stretched or broken Pd–C bonds (4.76, 4.97 Å).", "In the search's def2-SVP, the lowest form with the neutral's bonds is a triplet 1.9 eV higher, which may not be a minimum."]}, {"species": "Cl", "name": "chlorine atom", "spins": {"Cl": "doublet", "Cl⁺": "triplet", "Cl⁻": "singlet"}, "in_ωB97M-V_eV": {"adiabatic ionisation energy": 12.99, "adiabatic electron affinity": 3.59}}], "thresholds": [{"bond dissociation energy at 0 K": "PdCl2(cod) → PdCl(cod) + Cl", "eV": {"ωB97M-V": 2.82, "PBE0-D3(BJ)": 2.92, "r²SCAN-D4": 3.12, "B2GP-PLYP-D3(BJ)": 3.02}, "agreement": "They agree on its sign, and span 0.30 eV (11% of ωB97M-V's).", "of_which_eV": {"zero-point": -0.09, "spin–orbit": -0.04}}, {"dissociative ionisation": "e⁻ + PdCl2(cod) → PdCl(cod)⁺ + Cl + 2 e⁻", "eV": {"ωB97M-V": 9.98, "PBE0-D3(BJ)": 9.9, "r²SCAN-D4": 10.01, "B2GP-PLYP-D3(BJ)": 9.91}, "agreement": "They agree on its sign, and span 0.11 eV (1% of ωB97M-V's).", "of_which_eV": {"zero-point": -0.05, "spin–orbit": -0.04}, "dissociation_energy_of_PdCl2(cod)⁺_into_these_in_ωB97M-V_eV": 1.39}, {"dissociative ionisation": "e⁻ + PdCl2(cod) → PdCl(cod) + Cl⁺ + 2 e⁻", "eV": {"ωB97M-V": 15.8, "PBE0-D3(BJ)": 15.9, "r²SCAN-D4": 16.15, "B2GP-PLYP-D3(BJ)": 15.91}, "agreement": "They agree on its sign, and span 0.35 eV (2% of ωB97M-V's).", "of_which_eV": {"zero-point": -0.09, "spin–orbit": -0.01}, "dissociation_energy_of_PdCl2(cod)⁺_into_these_in_ωB97M-V_eV": 7.21}, {"dissociative attachment": "e⁻ + PdCl2(cod) → PdCl(cod)⁻ (rearranged) + Cl", "eV": {"ωB97M-V": 0.94, "PBE0-D3(BJ)": 1.09, "r²SCAN-D4": 1.3, "B2GP-PLYP-D3(BJ)": 0.88}, "agreement": "They agree on its sign, and span 0.42 eV (45% of ωB97M-V's).", "of_which_eV": {"zero-point": -0.14, "spin–orbit": -0.03}, "dissociation_energy_of_PdCl2(cod)⁻_into_these_in_ωB97M-V_eV": 3.07}, {"dissociative attachment": "e⁻ + PdCl2(cod) → PdCl(cod) + Cl⁻", "eV": {"ωB97M-V": -0.77, "PBE0-D3(BJ)": -0.6, "r²SCAN-D4": -0.45, "B2GP-PLYP-D3(BJ)": -0.49}, "agreement": "They agree on its sign, and span 0.32 eV (42% of ωB97M-V's).", "of_which_eV": {"zero-point": -0.09, "spin–orbit": 0.0}, "dissociation_energy_of_PdCl2(cod)⁻_into_these_in_ωB97M-V_eV": 1.36}, {"ion pair": "e⁻ + PdCl2(cod) → PdCl(cod)⁺ + Cl⁻ + e⁻", "eV": {"ωB97M-V": 6.39, "PBE0-D3(BJ)": 6.38, "r²SCAN-D4": 6.44, "B2GP-PLYP-D3(BJ)": 6.4}, "agreement": "They agree on its sign, and span 0.06 eV (1% of ωB97M-V's).", "of_which_eV": {"zero-point": -0.05, "spin–orbit": 0.0}}]}, {"parts": [{"species": "PdCl2", "name": "palladium dichloride", "spins": {"PdCl2": "triplet", "PdCl2⁺": "quartet", "PdCl2⁻": "doublet"}, "in_ωB97M-V_eV": {"adiabatic ionisation energy": 10.61, "adiabatic electron affinity": 4.23}}, {"species": "cod", "name": "1,5-cyclooctadiene", "spins": {"cod": "singlet", "cod⁺": "doublet"}, "in_ωB97M-V_eV": {"adiabatic ionisation energy": 8.54}, "notes": ["No form of cod⁻ was found that holds its electron and lies less than 1 eV above cod, in ωB97X-D3(BJ) and without zero-point energy."]}], "thresholds": [{"bond dissociation energy at 0 K": "PdCl2(cod) → PdCl2 + cod", "eV": {"ωB97M-V": 2.66, "PBE0-D3(BJ)": 2.69, "r²SCAN-D4": 2.91, "B2GP-PLYP-D3(BJ)": 3.18}, "agreement": "They agree on its sign, and span 0.52 eV (20% of ωB97M-V's).", "of_which_eV": {"zero-point": -0.11, "spin–orbit": -0.11}}, {"dissociative ionisation": "e⁻ + PdCl2(cod) → PdCl2⁺ + cod + 2 e⁻", "eV": {"ωB97M-V": 13.27, "PBE0-D3(BJ)": 13.04, "r²SCAN-D4": 12.94, "B2GP-PLYP-D3(BJ)": 13.8}, "agreement": "They agree on its sign, and span 0.86 eV (6% of ωB97M-V's).", "of_which_eV": {"zero-point": -0.11, "spin–orbit": -0.02}, "dissociation_energy_of_PdCl2(cod)⁺_into_these_in_ωB97M-V_eV": 4.68}, {"dissociative ionisation": "e⁻ + PdCl2(cod) → PdCl2 + cod⁺ + 2 e⁻", "eV": {"ωB97M-V": 11.19, "PBE0-D3(BJ)": 11.03, "r²SCAN-D4": 11.16, "B2GP-PLYP-D3(BJ)": 11.7}, "agreement": "They agree on its sign, and span 0.67 eV (6% of ωB97M-V's).", "of_which_eV": {"zero-point": -0.17, "spin–orbit": -0.11}, "dissociation_energy_of_PdCl2(cod)⁺_into_these_in_ωB97M-V_eV": 2.6}, {"dissociative attachment": "e⁻ + PdCl2(cod) → PdCl2⁻ + cod", "eV": {"ωB97M-V": -1.58, "PBE0-D3(BJ)": -1.22, "r²SCAN-D4": -0.77, "B2GP-PLYP-D3(BJ)": -1.01}, "agreement": "They agree on its sign, and span 0.81 eV (51% of ωB97M-V's).", "of_which_eV": {"zero-point": -0.12, "spin–orbit": -0.09}, "dissociation_energy_of_PdCl2(cod)⁻_into_these_in_ωB97M-V_eV": 0.55}, {"ion pair": "e⁻ + PdCl2(cod) → PdCl2⁻ + cod⁺ + e⁻", "eV": {"ωB97M-V": 6.96, "PBE0-D3(BJ)": 7.12, "r²SCAN-D4": 7.47, "B2GP-PLYP-D3(BJ)": 7.51}, "agreement": "They agree on its sign, and span 0.55 eV (8% of ωB97M-V's).", "of_which_eV": {"zero-point": -0.18, "spin–orbit": -0.09}}]}], "notes": ["In ωB97M-V the lowest dissociative ionisation here is e⁻ + PdCl2(cod) → PdCl(cod)⁺ + Cl + 2 e⁻, at 9.98 eV. It's the lowest in the other methods too.", "In ωB97M-V the lowest dissociative attachment here is e⁻ + PdCl2(cod) → PdCl2⁻ + cod, at -1.58 eV. It's the lowest in the other methods too."]}, "structures": [{"species": "PdCl2(cod)", "spin": "singlet", "in_ωB97X-D3(BJ)": {"parts": [{"part": "Pd", "count": 1, "Hirshfeld_charge_e": 0.7}, {"part": "Cl", "count": 2, "distances_Å": {"Pd–Cl": 2.268}, "Hirshfeld_charge_e": -0.41}, {"part": "cod", "count": 1, "distances_Å": {"Pd–C": [2.196, 2.196, 2.217, 2.217]}, "Hirshfeld_charge_e": 0.1}], "angles_degrees": {"Cl–Pd–Cl": [92], "Cl–Pd–cod": [134]}, "zero_point_energy_eV": 5.127, "atoms_Å": "Pd 0.000 0.000 0.000; Cl 2.249 -0.030 0.291; Cl -0.013 2.262 -0.158; C -0.898 -2.217 -1.779; C -2.226 -1.476 -1.545; C -2.045 -0.140 -0.845; C -2.133 0.065 0.519; C -2.322 -0.989 1.586; C -1.571 -2.305 1.318; C -0.195 -2.091 0.711; C 0.091 -2.098 -0.641; H -1.082 -3.285 -1.994; H -0.410 -1.806 -2.675; H -2.704 -1.294 -2.518; H -2.929 -2.097 -0.974; H -2.065 0.757 -1.472; H -2.238 1.102 0.852; H -1.964 -0.558 2.533; H -3.401 -1.180 1.726; H -2.158 -2.970 0.671; H -1.447 -2.841 2.271; H 0.663 -2.153 1.388; H 1.146 -2.189 -0.918"}}, {"species": "PdCl2(cod)⁺", "spin": "doublet", "⟨S²⟩_in_ωB97M-V": 0.75, "spins_relaxed": ["doublet", "quartet"], "starts_relaxed": {"by the learned potential": 26, "by DFT": 3}, "in_ωB97X-D3(BJ)": {"parts": [{"part": "Pd", "count": 1, "Hirshfeld_charge_e": 0.71, "Hirshfeld_spin": -0.01}, {"part": "Cl", "count": 2, "distances_Å": {"Pd–Cl": 2.292}, "Hirshfeld_charge_e": -0.08, "Hirshfeld_spin": 0.49}, {"part": "cod", "count": 1, "distances_Å": {"Pd–C": [2.19, 2.19, 2.207, 2.208]}, "Hirshfeld_charge_e": 0.45, "Hirshfeld_spin": 0.03}], "angles_degrees": {"Cl–Pd–Cl": [67], "Cl–Pd–cod": [146]}, "zero_point_energy_eV": 5.12, "atoms_Å": "Pd 0.000 0.000 0.000; Cl 2.243 0.430 0.196; Cl 0.470 2.243 -0.026; C -0.902 -2.202 -1.788; C -2.228 -1.463 -1.545; C -2.037 -0.132 -0.840; C -2.123 0.078 0.530; C -2.315 -0.972 1.598; C -1.577 -2.292 1.320; C -0.205 -2.081 0.707; C 0.084 -2.089 -0.652; H -1.080 -3.272 -1.999; H -0.415 -1.798 -2.689; H -2.708 -1.269 -2.515; H -2.933 -2.079 -0.973; H -2.062 0.764 -1.473; H -2.245 1.116 0.863; H -1.960 -0.545 2.547; H -3.397 -1.147 1.735; H -2.167 -2.954 0.673; H -1.447 -2.830 2.270; H 0.652 -2.156 1.388; H 1.139 -2.205 -0.930"}}, {"species": "PdCl2(cod)⁻", "spin": "doublet", "⟨S²⟩_in_ωB97M-V": 0.75, "starts_relaxed": {"by the learned potential": 22, "by DFT": 3}, "in_ωB97X-D3(BJ)": {"parts": [{"part": "Pd", "count": 1, "Hirshfeld_charge_e": 0.49, "Hirshfeld_spin": 0.78}, {"part": "Cl", "count": 1, "distances_Å": {"Pd–Cl": 2.394}, "Hirshfeld_charge_e": -0.57, "Hirshfeld_spin": 0.06}, {"part": "Cl", "count": 1, "distances_Å": {"Pd–Cl": 2.387}, "Hirshfeld_charge_e": -0.62, "Hirshfeld_spin": 0.07}, {"part": "cod", "count": 1, "distances_Å": {"Pd–C": [2.299, 2.321, 4.992, 5.166]}, "Hirshfeld_charge_e": -0.3, "Hirshfeld_spin": 0.08}], "angles_degrees": {"Cl–Pd–Cl": [162], "Cl–Pd–cod": [85, 113]}, "zero_point_energy_eV": 5.031, "atoms_Å": "Pd 0.000 0.000 0.000; Cl -1.980 1.334 -0.176; Cl 1.748 -1.554 -0.481; C 0.842 2.495 1.707; C 1.268 3.222 2.990; C 0.566 2.848 4.273; C -0.560 2.149 4.471; C -1.473 1.492 3.461; C -0.995 0.098 3.027; C 0.328 0.013 2.298; C 1.101 1.005 1.750; H -0.204 2.703 1.454; H 1.428 2.910 0.871; H 2.351 3.065 3.148; H 1.154 4.313 2.839; H 1.069 3.220 5.177; H -0.847 1.999 5.522; H -1.636 2.109 2.570; H -2.466 1.371 3.924; H -1.775 -0.354 2.393; H -0.913 -0.545 3.924; H 0.801 -0.975 2.343; H 2.112 0.699 1.453"}}], "notes_on_the_results": {"doubts": ["ωB97M-V lies 0.36 eV outside the other functionals' range for e⁻ + PdCl2(cod) → PdCl2⁻ + cod, so the main value is unsure. In smaller compounds of transition metals where it did so, CCSD(T) usually lay towards the others."]}, "run_times": ["ωB97X-D3(BJ) relaxations of a neutral species, with its vibrations, and its single points in four functionals and with spin–orbit coupling, and its ions at that structure, its Hartree–Fock orbitals and its dipole in small fields, in PySCF, 2 runs (22 to 23 atoms): 1,478 to 2,013 s each on 16 vCPUs (AMD EPYC).", "search over the ions' shapes, conformers and spins, with the learned potential OrbMol-v2, 4 runs (3 to 23 atoms): 22 to 146 s each on 4 vCPUs (AMD EPYC).", "ωB97X-D3(BJ) relaxations of a cation, with its vibrations, and its single points in four functionals and with spin–orbit coupling, in PySCF, 2 runs (22 to 23 atoms): 1,083 to 2,456 s each on 16 vCPUs (AMD EPYC, Intel Xeon).", "ωB97X-D3(BJ) relaxations of an anion, with its vibrations, and its single points in four functionals and with spin–orbit coupling, in PySCF, 2 runs (22 to 23 atoms): 2,180 to 3,170 s each on 16 vCPUs (AMD EPYC).", "ωB97X-D3(BJ) relaxations of an anion, with its vibrations, and its single points in four functionals and with spin–orbit coupling, in PySCF (23 atoms): 1,723 s on 8 vCPUs (AMD EPYC).", "ωB97X-D3(BJ) relaxations of a neutral species, with its vibrations, and its single points in four functionals and with spin–orbit coupling, and its ions at that structure, its Hartree–Fock orbitals and its dipole in small fields, in PySCF, 2 runs (1 to 3 atoms): 20 to 638 s each on 4 vCPUs (AMD EPYC).", "ωB97X-D3(BJ) relaxations of a cation, with its vibrations, and its single points in four functionals and with spin–orbit coupling, in PySCF, 2 runs (1 to 3 atoms): 14 to 401 s each on 4 vCPUs (AMD EPYC).", "ωB97X-D3(BJ) relaxations of an anion, with its vibrations, and its single points in four functionals and with spin–orbit coupling, in PySCF, 2 runs (1 to 3 atoms): 13 to 400 s each on 4 vCPUs (AMD EPYC).", "ωB97X-D3(BJ) relaxations of a neutral species, with its vibrations, and its single points in four functionals and with spin–orbit coupling, and its ions at that structure, its Hartree–Fock orbitals and its dipole in small fields, in PySCF (20 atoms): 596 s on 8 vCPUs (AMD EPYC).", "ωB97X-D3(BJ) relaxations of a cation, with its vibrations, and its single points in four functionals and with spin–orbit coupling, in PySCF (20 atoms): 1,053 s on 8 vCPUs (AMD EPYC).", "ωB97X-D3(BJ) relaxations of an anion, in PySCF (20 atoms): 167 s on 8 vCPUs (AMD EPYC)."]}